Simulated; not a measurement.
{"formula": "PbSe2", "space_group": "Pa-3", "property": "orbital make-up of the electronic states", "method": {"name": "r²SCAN+rVV10, with Löwdin's projections of the states", "program": "our DFT code", "known_error": "In our tests on 61 crystals, our DFT code and VASP agreed within 0.05 eV on a centre and 1 point on a share nine times in ten, but another choice of orbitals often changes a share by 10 to 60% of itself, and typically moves a centre by 0.1 eV, or by 0.3 for an early metal's d and 0.7 for a metal's p."}, "notes": ["Our DFT code projects the states on free atoms' orbitals, made orthogonal by Löwdin's method, and our own script averages over energy, so counts and shares are approximate.", "A shell's centre is the mean energy of the middle 80% of its filled states, over all its element's atoms, and its marks are the means around their 10% and 90% points. Its count includes its share of the bonds, so a formally empty shell has one too.", "Energies are from the valence-band top, and states are counted down to −17 eV. A shell may have gaps between its marks, so its centre is a mean and needn't be a level. Weight in a distant band can pull a mark far out, and the centre too.", "The shares of the highest filled and the lowest empty state are means over any states that are degenerate with them. Those within 0.3 eV can differ, since a flatter band nearby can outweigh that state.", "The rest of the states lies in shells that aren't named, such as most elements' outer s, or in no orbital, as between the atoms.", "These states are calculated without spin–orbit coupling, which would split Pb 6p and Se 4p, and could mix or swap the make-up of the band edges.", "The remaining notes are on the crystal's structure and ground state.", "The ground state's two gaps alone don't show whether spin–orbit coupling has inverted the bands.", "Without spin–orbit coupling, the gap in r²SCAN+rVV10 of a compound of Pb, Bi or Po can be far wider than the real one, as it is in PbTe and Bi₂Te₃.", "With spin–orbit coupling a gap in r²SCAN+rVV10 is usually too narrow, unless the bands are inverted, so it needn't be nearer the real one than the gap without."], "caution": "The crystal's structure or ground state is in some doubt; see the notes after the results.", "structure": {"cell": {"a": 7.179}, "sites": [["Pb", "4a", 0, 0, 0], ["Se", "8c", 0.4048, 0.4048, 0.4048]], "relaxed_in": "r²SCAN+rVV10", "starting_structure": "a calculated one from the Open Quantum Materials Database"}, "values": {"filled_shells": {"Pb 6s": {"electrons_per_atom": 1.9, "centre_eV": -8.14, "lower_mark_eV": -10.0, "upper_mark_eV": -2.5}, "Pb 6p": {"electrons_per_atom": 1.7, "centre_eV": null, "lower_mark_eV": null, "upper_mark_eV": -1.7}, "Se 4p": {"electrons_per_atom": 4.3, "centre_eV": -3.61, "lower_mark_eV": -6.7, "upper_mark_eV": -1.4}}, "shares_within_0.3_eV_of_the_valence_band_top_percent": {"Se 4p": 77, "Pb 6s": 15, "Pb 6p": 4, "the rest": 3}, "shares_within_0.3_eV_of_the_conduction_band_bottom_percent": {"Se 4p": 61, "Pb 6p": 24, "Pb 6s": 2, "the rest": 13}, "shares_of_the_highest_filled_state_percent": {"Se 4p": 81, "Pb 6s": 17, "the rest": 2}, "shares_of_the_lowest_empty_state_percent": {"Se 4p": 57, "Pb 6p": 27, "Pb 6s": 3, "the rest": 13}}, "ground_state": {"method": "r²SCAN+rVV10", "program": "our DFT code", "energy_above_hull_meV_per_atom": 67, "magnetic_order": "none"}, "notes_on_the_results": {"notes": ["Part of Pb 6p lies far down, among the s bands, which pull its lower mark down to −12.6 eV, and can pull its centre too, which comes out at −4.39 eV, so neither is given as a value.", "The remaining notes are on the crystal's structure and ground state.", "Another structure of this formula, one from the Materials Project in space group I4/mcm, lies 37 meV per atom below the crystal."]}, "run_times": {"this_property": ["Our DFT code, r²SCAN+rVV10 single point with density of states (12 atoms, 4×4×4 k-mesh, 8×8×8 k-mesh for the density of states): 17 s on 16 vCPUs (AMD EPYC)."]}}